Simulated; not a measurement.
{"formula": "In3NpF7", "space_group": "Cm", "property": "effective masses", "method": {"name": "r²SCAN without spin–orbit coupling or phonons, as the bare bands' conductivity masses, averaged over each edge's carriers at 300 K", "program": "The DFT code and BoltzTraP2 26.3.1", "known_error": "We have no test on magnets or on bands as narrow as its electrons', whose masses depend strongly on the functional, and whose real carriers often hop as small polarons."}, "notes": ["A carrier's mass is the harmonic mean over directions.", "The distance to the next band is the least at one k-point, among the states within 0.1 eV of the edge.", "A density-of-states mass is that of one band with both spins which would hold as many carriers.", "The moments are held in their order, which a real crystal may have lost at 300 K. Another order, even of nearly the same energy, can halve or double a heavy mass.", "Values are capped at 50 mₑ. A heavier mass is only rough, and the interpolation's noise can make it far too light.", "In reality an actinide's 5f bands are much changed by spin–orbit coupling and by correlation, which are left out, so the figures for any edge that is made of them are only a rough guide.", "The remaining notes are on the crystal's structure and ground state.", "A partly filled 5f shell has several states in r²SCAN, and a calculation can end in one that is up to 0.1 eV per atom above the lowest, with another gap and another ranking of the magnetic orders.", "The ground state's moments on neptunium are the spins alone, without the orbital moments that spin–orbit coupling brings. The real moments on neptunium, and their order, may be quite different, or they may vanish.", "r²SCAN puts the filled 5f levels of neptunium too high and the empty ones too low, so the real gap may be much wider than r²SCAN's, as it was by 1.5 to 2 eV in our tests of three dioxides.", "r²SCAN can choose the wrong magnetic order, or give one to a crystal that really has none."], "caution": "Some of these results are doubtful; see the notes after them.", "values": {"electron_mass_mₑ": "over 50", "electron_masses_by_direction_mₑ": {"along b": "over 50", "at 2° from c": "over 50", "at 2° from the normal to the bc plane": "over 50"}, "electron_density_of_states_mass_mₑ": 25, "effective_density_of_conduction_states_at_300_K_per_cm3": 3.1e+21, "conduction_bottom_at": "Γ", "distance_to_the_next_conduction_band_of_its_spin_eV": 0.13, "distance_to_the_conduction_bottom_of_the_other_spin_eV": 0.46, "hole_mass_mₑ": 2.5, "hole_masses_by_direction_mₑ": {"along b": 1.9, "at 11° from [10−1]": 2.0, "at 12° from [101]": 5.0}, "hole_density_of_states_mass_mₑ": 2.7, "effective_density_of_valence_states_at_300_K_per_cm3": 1.1e+20, "valence_top_at": "Γ", "distance_to_the_next_valence_band_of_its_spin_eV": 0.01, "distance_to_the_valence_top_of_the_other_spin_eV": 0.07}, "structure": {"cell": {"a": 9.803, "b": 8.119, "c": 6.956, "beta": 124.33}, "sites": [["In", "2a", 0, 0, 0], ["In", "4b", 0.0555, 0.2364, 0.5948], ["Np", "2a", 0.4986, 0, 0.1071], ["F", "2a", -0.3364, 0, 0.0004], ["F", "2a", 0.2923, 0, 0.1426], ["F", "2a", 0.6108, 0, 0.5229], ["F", "4b", 0.0948, 0.2503, 0.279], ["F", "4b", 0.3391, 0.1757, 0.8235]], "relaxed_in": "r²SCAN", "starting_structure": "a calculated one from the Alexandria database"}, "ground_state": {"method": "r²SCAN", "program": "dft", "energy_above_hull_meV_per_atom": 128, "magnetic_order": "ferromagnetic", "kind_of_order_is_decided_in_this_method": false}, "notes_on_the_results": {"notes": ["Electrons, whose edge lies at Γ: 110 mₑ along b, 470 at 2° from c and 2400 at 2° from the normal to the bc plane, with a harmonic mean of 260. Their density-of-states mass, that of one band with both spins which would hold as many carriers as all their valleys do, is 24.6 mₑ. At the edge's own wavevector, the next band of its spin lies 0.15 eV higher. Among the states within 0.1 eV of the edge, that vertical distance falls to about 0.13 eV. The other spin's edge lies about 0.46 eV higher.", "The gap of these bands, 1.49 eV, is well under HSE06's, 2.63, so their edges may be other states than the real ones, or have other shapes.", "The remaining notes are on the crystal's structure and ground state.", "The crystal's relaxation moved far from the starting structure.", "The magnetic order is undecided, since the lowest states are too close to rank with confidence.", "The magnetic order is in doubt, since the runs that ranked the orders may have filled the orbitals differently."]}, "run_times": {"this_property": ["r²SCAN single point with band energies, 6 runs (11 atoms, 180 k-points, spin-polarised): from 49 s (bands at 1 k-point) to 3.4 min (bands at 320 k-points) on 16 vCPUs (Intel Xeon), summing to 13 min.", "BoltzTraP2, band interpolation and Boltzmann transport (11 atoms, 11 bands, 597 irreducible k-points): 9 s on 4 vCPUs (Intel Xeon).", "Together these used 3.6 vCPU-hours."]}}